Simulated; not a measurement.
{"fragment": "SiH3Cl", "formula": "SiH3Cl", "face": "PtSi(011)", "about": "Part of a network of reactions for the thermal atomic layer deposition of PtSi on itself. The slab was cut from the crystal at rev-vdW-DF2's lattice (a = 5.657, b = 3.626, c = 5.967 Å), and is 8.2 Å thick, with its lowest 50% of atoms held and Si outermost. In rev-vdW-DF2 it had the lowest surface energy of 37 endings of 9 low-index faces that aren't polar, each in its smallest cell, at chemical potentials midway between those of the film's equilibria with its two neighbouring solids. In rev-vdW-DF2's tests of this slab with Cl, CO and an adatom, a finer k-mesh than the energies' moved an energy of adsorption by up to 0.02 eV (1.4%), and more held layers by 0.11 eV (9.7%), where the percentages are of those energies' mean size.", "method": "Plane-wave PAW DFT. rev-vdW-DF2 made the structures and vibrations, from starts that learned potentials proposed, and r²SCAN+rVV10, optB88-vdW and RPBE are single points on those structures. optB88-vdW is close kin to rev-vdW-DF2, so their agreement shows little, and RPBE has no dispersion, so it binds large fragments too weakly. A star marks what is adsorbed. Each fragment is alone in its cell on a clean face, where a film that grows is crowded and rough. Energies are electronic, with no zero-point energy unless they say so. The slab is Pt48Si48, with its lowest 48 atoms held, in a cell of 1.58 nm² by 25 Å, with a dipole correction. Its k-mesh is 2×2 shifted for structures and 2×2 shifted for energies, which are extrapolated from a Gaussian smearing of 0.2 eV. Each energy had a search for lower electronic states. rev-vdW-DF2's also tested for a magnet, and the other methods have spin only where it found one. Free molecules and solids were relaxed in rev-vdW-DF2 too, in cells and meshes of their own, and each method has one cutoff for them and the slab. Atoms count as bonded within 1.22 times the sum of their covalent radii plus 0.1 Å, and hollows of different stacking aren't told apart. Wavenumbers are with the slab held still, so by the reduced mass the stretch of a bond to one of its atoms is too low, by up to about half where that atom is much the lighter.", "search": "The learned potential PET-MAD relaxed 40 starts, which were made by bringing the free molecule down onto the face, so a form that lies behind a barrier isn't among them. It then tried 16 changes to the lowest. Another learned potential relaxed 96 more starts. DFT relaxed 5 of the proposed structures.", "known_errors": ["Against 9 binding energies of H, O and small molecules on Ru, Rh and Ir, derived from measurements, the mean absolute error was 0.33 eV (29% of the mean size) in rev-vdW-DF2, 0.49 (43%) in r²SCAN+rVV10, 0.33 (29%) in optB88-vdW and 0.29 (25%) in RPBE. In rev-vdW-DF2, all of them were too strong. RPBE's error is mostly that of NH₃ and two alkanes, which it binds too weakly or not at all. In rev-vdW-DF2, 7 differences between them of over 0.2 eV (0.61 on average) were 25% off, and 100% had the right sign. So rev-vdW-DF2 missed our pass mark (0.2 eV and 25%, with differences under 50% off and 85% right in sign). Trends between faces are barely tested. No measured case had a halogen, a precursor or a large ligand, or was on Mo or a compound.", "A random 75 early fragments were searched again, about three times as hard and from another seed. In rev-vdW-DF2 that found a state over 0.1 eV lower (3% of a mean formation energy) in 6 of them, by at most 0.8 eV. The larger ones among them had had about 50 to 65 starts on PET-MAD, where later ones have 112."], "adsorption_energy_eV": {"reaction": "SiH3Cl(g) → SiH3Cl*", "rev-vdW-DF2": -0.32, "r²SCAN+rVV10": -0.35, "optB88-vdW": -0.4, "RPBE": 0.19, "range": "0.59 eV, 187% of their mean size (0.08 eV without RPBE)", "signs": "differ, but only by RPBE's"}, "formation_energy_eV": {"reaction": "SiH4(g) + HCl(g) → SiH3Cl* + H2(g)", "rev-vdW-DF2": -1.07, "r²SCAN+rVV10": -1.14, "optB88-vdW": -1.18, "RPBE": -0.5, "range": "0.68 eV, 70% of their mean size (0.11 eV without RPBE)", "signs": "agree"}, "desorption": {"about": "Whole, by detailed balance with an ideal gas, assuming that every collision sticks with no barrier, on 15 sites a nm². It may react sooner. The adsorbate's atoms vibrate harmonically on a rigid slab, with imaginary modes and those under 50 cm⁻¹ raised to that, which understates the entropy of what is loosely bound.", "°C": [200, 300, 400], "rev-vdW-DF2_zero_point_change_on_adsorbing_eV": 0.02, "free_energy_of_adsorption_at_10_Pa_eV": {"rev-vdW-DF2": [0.76, 0.97, 1.18], "r²SCAN+rVV10": [0.73, 0.94, 1.14], "optB88-vdW": [0.68, 0.89, 1.1]}, "log10_rate_constant_per_s": {"rev-vdW-DF2": [12.1, 12.5, 12.7], "r²SCAN+rVV10": [11.7, 12.2, 12.5], "optB88-vdW": [11.2, 11.8, 12.1], "range": [0.9, 0.7, 0.6]}, "unbound_at_this_structure_or_too_weakly_bound_for_a_rate_in": ["RPBE"]}, "in_rev-vdW-DF2": {"bonded": "no bond to the slab", "bonds_to_the_slab_Å": "none, and the nearest contact is 3.14 Å", "own_bonds_Å": {"Si1–H2": 1.49, "Si1–H3": 1.49, "Si1–H4": 1.49, "Si1–Cl5": 2.08}, "bader_charge_e": -0.03, "bader_charges_e": {"Si1": 2.68, "H2": -0.65, "H3": -0.65, "H4": -0.64, "Cl5": -0.76}, "work_function_eV": {"clean": 5.07, "with_it": 4.97}, "largest_move_of_a_slab_atom_Å": 0.02, "wavenumbers_cm-1": "25 29 43 55 70 143 508 628 632 893 905 917 2160 2175 2189", "structure_Å": "Si1 0.00 0.00 2.97; H2 1.17 -0.82 2.57; H3 -1.20 -0.34 2.15; H4 -0.28 -0.16 4.42; Cl5 0.47 1.99 2.64"}, "run_times": ["a search for a fragment's poses with the learned potential PET-MAD (101 atoms): 316 s on 16 vCPUs (Intel Xeon).", "relaxations with a learned potential, and not DFT (101 atoms): 10 s on one shared H100.", "rev-vdW-DF2 relaxation of a slab, 6 runs (96 to 101 atoms): 43 to 1,141 s each on 16 vCPUs (AMD EPYC, Intel Xeon).", "rev-vdW-DF2 single point on a slab, with a search for lower electronic states, 3 runs (96 to 101 atoms): 25 to 295 s each on 16 vCPUs (AMD EPYC).", "r²SCAN+rVV10 single point on a slab, with a search for lower electronic states, 2 runs (96 to 101 atoms): 137 to 1,070 s each on 16 vCPUs (AMD EPYC, Intel Xeon).", "optB88-vdW single point on a slab, with a search for lower electronic states, 2 runs (96 to 101 atoms): 42 to 43 s each on 16 vCPUs (AMD EPYC).", "RPBE single point on a slab, with a search for lower electronic states, 2 runs (96 to 101 atoms): 25 to 83 s each on 16 vCPUs (AMD EPYC, Intel Xeon).", "rev-vdW-DF2 force constants of an adsorbate by finite differences in the DFT code (101 atoms): 2,139 s on 16 vCPUs (Intel Xeon)."]}